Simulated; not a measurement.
{"formula": "SrTcO3", "space_group": "Pm-3m", "property": "orbital make-up of the electronic states", "method": {"name": "r²SCAN, with Löwdin's projections of the states", "program": "our DFT code", "known_error": "In our tests on 61 crystals, our DFT code and VASP agreed within 0.05 eV on a centre and 1 point on a share nine times in ten, but another choice of orbitals often changes a share by 10 to 60% of itself, and typically moves a centre by 0.1 eV, or by 0.3 for an early metal's d and 0.7 for a metal's p."}, "notes": ["Our DFT code projects the states on free atoms' orbitals, made orthogonal by Löwdin's method, and our own script averages over energy, so counts and shares are approximate.", "A shell's centre is the mean energy of the middle 80% of its filled states, over all its element's atoms, and its marks are the means around their 10% and 90% points. Its count includes its share of the bonds, so a formally empty shell has one too.", "What a shell has below the lowest energy that is counted, as in the 2s bands of N, O and F, is left out, so its count can be short.", "Energies are from the valence-band top, and states are counted down to −12 eV. A shell may have gaps between its marks, so its centre is a mean and needn't be a level. Weight in a distant band can pull a mark far out, and the centre too.", "The shares of the highest filled and the lowest empty state are means over any states that are degenerate with them. Those within 0.3 eV can differ, since a flatter band nearby can outweigh that state.", "The rest of the states lies in shells that aren't named, such as most elements' outer s, or in no orbital, as between the atoms. Most metals' empty p shells aren't projected on, so their neighbours' counts and shares take in part of that weight.", "The empty d shell of Sr is projected on for the shares, and not for the counts.", "The d shell of Sr is wide enough to take in part of the neighbours' states, so its weight in the filled states can be too high.", "The remaining notes are on the crystal's structure and ground state.", "A real form can lie above another if it is made at high pressure or temperature. DFT can also misrank two forms, as r²SCAN puts rutile above anatase, and hcp Co above bcc.", "r²SCAN can choose the wrong magnetic order, or give one to a crystal that really has none."], "caution": "The crystal's structure or ground state is in some doubt; see the notes after the results.", "values": {"filled_shells": {"Tc 4d": {"electrons_per_atom": 4.8, "centre_eV": -4.07, "lower_mark_eV": -7.2, "upper_mark_eV": -0.4}, "O 2p": {"electrons_per_atom": 5.1, "centre_eV": -4.43, "lower_mark_eV": -6.9, "upper_mark_eV": -2.0}}, "shares_within_0.3_eV_of_the_valence_band_top_percent": {"Tc 4d": 55, "O 2p": 43, "Sr 4d": 2, "the rest": 1}, "shares_within_0.3_eV_of_the_conduction_band_bottom_percent": {"Tc 4d": 75, "O 2p": 18, "Sr 4d": 3, "the rest": 4}, "shares_of_the_highest_filled_state_percent": {"Tc 4d": 54, "O 2p": 44, "Sr 4d": 1, "the rest": 1}, "shares_of_the_lowest_empty_state_percent": {"Tc 4d": 78, "O 2p": 16, "the rest": 6}}, "structure": {"cell": {"a": 3.962}, "sites": [["Sr", "1a", 0, 0, 0], ["Tc", "1b", 0.5, 0.5, 0.5], ["O", "3c", 0, 0.5, 0.5]], "relaxed_in": "r²SCAN", "starting_structure": "a calculated one from the Materials Project"}, "ground_state": {"method": "r²SCAN", "program": "our DFT code", "energy_above_hull_meV_per_atom": 10, "magnetic_order": "antiferromagnetic"}, "notes_on_the_results": {"notes": ["The remaining notes are on the crystal's structure and ground state.", "The crystal lies 10 meV per atom above another structure of this formula, one from the Materials Project in space group Pnma.", "Without a U, the gap in r²SCAN of a compound with moments on an open d shell can be several times too narrow."]}, "run_times": {"this_property": ["Our DFT code, r²SCAN single point with density of states, 2 runs (10 atoms, 6×6×6 k-mesh, 12×12×12 k-mesh for the density of states, spin-polarised): 11 s each on 16 vCPUs (AMD EPYC).", "Of these, the runs added for the analysis of the shells (methods run: r²SCAN) used 2.9 vCPU-minutes.", "Of these, the runs added for the analysis of the band edges (methods run: r²SCAN) used 2.9 vCPU-minutes.", "A calculation may also rest on runs that weren't added for it."]}}